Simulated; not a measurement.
{"formula": "MgCdSe2", "space_group": "R3m", "property": "refractive index and optical absorption", "method": {"name": "r²SCAN+rVV10 by independent particles, moved to HSE06's gap, without excitons, local fields, phonons or spin–orbit coupling", "program": "dft", "known_error": "In our tests on 54 crystals with direct gaps over 1.2 eV, it missed the refractive index measured below the gap by 3% on average, while Abbe numbers were about a quarter too high, and absorption near the edge was often only half the measured."}, "notes": ["The onsets share the error of HSE06's gap. In our tests on 150 semiconductors to which it gave 1 to 4 eV, HSE06 missed the measured gap by 0.3 eV on average, and was up to about 1 eV too narrow in ionic ones.", "The remaining notes are on the crystal's structure and ground state.", "The gap in r²SCAN+rVV10 is typically 20 to 30% too narrow, by our tests."], "caution": "Some of these results are doubtful; see the notes after them.", "values": {"refractive_index_at_long_wavelengths": 2.27, "electronic_permittivity": 5.16, "refractive_index_at_589_nm": 2.44, "refractive_index_at_589_nm_by_polarisation": {"across c": 2.45, "along c": 2.42}, "birefringence_at_long_wavelengths": 0.0, "birefringence_at_589_nm": 0.029, "abbe_number": null, "onset_of_direct_absorption_at_1_per_μm_eV": 2.35, "onset_above_band_gap_eV": 0.04, "onset_of_direct_absorption_at_10_per_μm_eV": 3.49, "direct_absorption_at_589_nm_per_μm": 0, "efficiency_of_an_ideal_solar_cell_0.5_μm_thick_by_direct_absorption_percent": 14.9}, "structure": {"cell": {"a": 4.256, "c": 20.806}, "sites": [["Mg", "3a", 0, 0, 0], ["Cd", "3a", 0, 0, 0.4979], ["Se", "3a", 0, 0, 0.3709], ["Se", "3a", 0, 0, 0.8768]], "relaxed_in": "r²SCAN+rVV10", "starting_structure": "a calculated one from the Alexandria database"}, "ground_state": {"method": "r²SCAN+rVV10", "program": "dft", "energy_above_hull_meV_per_atom": 15, "magnetic_order": "none"}, "notes_on_the_results": {"notes": ["Every transition is moved up by 0.46 eV, which makes the least direct gap 2.31 eV, as in HSE06. That is also its band gap.", "The transition across r²SCAN+rVV10's least direct gap, at Γ, is allowed: its Kane energy 2|p|²/m is 7.0 eV, as a mean over polarisations (10 across c and 0.00 along c). That is summed over the 2 transitions within about 0.03 eV of the lowest.", "Some polarisation reaches 1 per μm at 2.33 eV, and at 2.51 eV all of them do, a spread of 0.18 eV. By axis, it is first reached at 2.33 eV across c and 2.51 eV along c.", "Up to 9 eV, the mean ε₂, smoothed, has peaks of 9.6 at 5.9 eV and 8.4 at 8.1 eV.", "The mean index rises by 0.1776 from 656 to 486 nm, for an Abbe number of 8.1, which doesn't count, since the crystal absorbs at or near those wavelengths.", "Sunlight (AM1.5G) offers 8.8 mA/cm² above the band gap of 2.31 eV, of which a film 500 nm thick on a mirror, with no reflection at its front, absorbs 8.1. With only the radiative loss of a perfect absorber with that gap, a film's efficiency would be 14.9%.", "Spin–orbit coupling, which is left out, narrows the least direct gap by 0.14 eV, and may move the onsets by as much."]}, "run_times": {"this_property": ["HSE06 single point (4 atoms, 108 k-points): 14 s on 16 vCPUs (Intel Xeon).", "r²SCAN+rVV10 single point with independent-particle optics, 2 runs (4 atoms, 196 k-points): 25 s (1 k-point for the optics, 8 empty bands) and 12 min (21 empty bands) on 4 vCPUs (Intel Xeon).", "Together these used 52 vCPU-minutes."]}}